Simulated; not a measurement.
{"formula": "CoNiAs2", "space_group": "P-3m1", "property": "orbital make-up of the electronic states", "method": {"name": "r²SCAN, with Löwdin's projections of the states", "program": "our DFT code", "known_error": "In our tests on 61 crystals, our DFT code and VASP agreed within 0.05 eV on a centre and 1 point on a share nine times in ten, but another choice of orbitals often changes a share by 10 to 60% of itself, and typically moves a centre by 0.1 eV, or by 0.3 for an early metal's d and 0.7 for a metal's p."}, "notes": ["Our DFT code projects the states on free atoms' orbitals, made orthogonal by Löwdin's method, and our own script averages over energy, so counts and shares are approximate.", "A shell's centre is the mean energy of the middle 80% of its filled states, over all its element's atoms, and its marks are the means around their 10% and 90% points. Its count includes its share of the bonds, so a formally empty shell has one too.", "Energies are from the Fermi level, and states are counted down to −12 eV, or −17 for As 4s and As 4p. A shell may have gaps between its marks, so its centre is a mean and needn't be a level. Weight in a distant band can pull a mark far out, and the centre too.", "Densities of states are of both spins, and are converged to about 5%, except beside narrow peaks and in dips. Those at the Fermi level are averaged over about 0.1 eV, so beside a steep edge they take in its tail.", "The rest of the states lies in shells that aren't named, such as most elements' outer s, or in no orbital, as between the atoms. Most metals' empty p shells aren't projected on, so their neighbours' counts and shares take in part of that weight.", "The remaining notes are on the crystal's structure and ground state.", "r²SCAN puts the magnetic metals Cr, Fe and Co too low in energy beside many of their compounds, so one that has been made can seem unstable, most of all where that element is among its competing phases."], "caution": "The crystal's structure or ground state is in some doubt; see the notes after the results.", "values": {"filled_shells": {"Co 3d": {"electrons_per_atom": 8.0, "centre_eV": -2.02, "lower_mark_eV": -4.4, "upper_mark_eV": -0.7}, "Ni 3d": {"electrons_per_atom": 8.8, "centre_eV": -2.52, "lower_mark_eV": -4.4, "upper_mark_eV": -1.1}, "As 4s": {"electrons_per_atom": 1.7, "centre_eV": -11.86, "lower_mark_eV": -13.6, "upper_mark_eV": -7.3}, "As 4p": {"electrons_per_atom": 3.6, "centre_eV": -4.45, "lower_mark_eV": -7.2, "upper_mark_eV": -1.6}}, "states_at_the_fermi_level_per_eV_per_atom": 0.57, "mean_states_per_eV_per_atom_in_ranges_from_the_fermi_level": {"−1.5 to 0 eV": 1.04, "−0.3 to 0 eV": 0.6, "0 to 0.3 eV": 0.55, "0 to 1.5 eV": 0.47}, "shares_at_the_fermi_level_percent": {"Co 3d": 38, "As 4p": 29, "Ni 3d": 25, "As 4s": 4, "the rest": 4}, "states_at_the_fermi_level_per_eV_per_atom_of_its_element": {"Co 3d": 0.88, "Ni 3d": 0.57, "As 4s": 0.049, "As 4p": 0.34}}, "structure": {"cell": {"a": 3.571, "c": 4.99}, "sites": [["Co", "1a", 0, 0, 0], ["Ni", "1b", 0, 0, 0.5], ["As", "2d", "1/3", "2/3", 0.2415]], "relaxed_in": "r²SCAN", "starting_structure": "a calculated one from the Materials Project"}, "ground_state": {"method": "r²SCAN", "program": "our DFT code", "energy_above_hull_meV_per_atom": 43, "magnetic_order": "antiferromagnetic", "kind_of_order_is_decided_in_this_method": false}, "notes_on_the_results": {"notes": ["Within 1.5 eV of the Fermi level the density of states, per eV and atom and averaged over about 0.1 eV, is highest (1.97) at −1.30 eV. It stays above half of that from −1.63 to −0.98 eV, which reaches beyond those 1.5 eV. Within 1.5 eV of the Fermi level it is lowest (0.32) at +1.40 eV.", "The remaining notes are on the crystal's structure and ground state.", "The magnetic order is undecided, since the lowest states are too close to rank with confidence. DFT often gives a metal weak moments that the real one lacks, so this one's may not be real."]}, "run_times": {"this_property": ["Our DFT code, r²SCAN single point with density of states (8 atoms, 420 k-points, 2,574-point k-mesh for the density of states, spin-polarised): 1.9 min on 16 vCPUs (AMD EPYC)."]}}